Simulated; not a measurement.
{"formula": "K4Os2OCl10", "space_group": "I4/mmm", "property": "refractive index and optical absorption", "method": {"name": "r²SCAN with spin–orbit coupling, by independent particles, with the shift that would give HSE06's gap without the coupling, and without excitons, local fields or phonons", "program": "dft"}, "notes": ["Each transition is smeared by 0.1 eV, which limits how well an onset is placed.", "The onsets share the error of HSE06's gap. In our tests on 13 compounds of Ru, Rh or Os without moments, to which it gave under 2.3 eV, HSE06's gap was always wider than the measured one, by 0.35 eV on average.", "The remaining notes are on the crystal's structure and ground state.", "With spin–orbit coupling a gap in r²SCAN+rVV10 is usually too narrow, so it needn't be nearer the real one than the gap without."], "caution": "Some of these results are doubtful; see the notes after them.", "structure": {"cell": {"a": 7.061, "c": 16.916}, "sites": [["K", "4c", 0, 0.5, 0], ["K", "4d", 0, 0.5, 0.25], ["Os", "4e", 0, 0, 0.1063], ["O", "2a", 0, 0, 0], ["Cl", "4e", 0, 0, 0.2439], ["Cl", "16m", 0.238, 0.238, 0.114]], "relaxed_in": "r²SCAN+rVV10", "starting_structure": "a guess, made by putting other elements into another crystal's structure, and relaxing or resizing it with learned potentials"}, "values": {"refractive_index_at_long_wavelengths": 2.2, "electronic_permittivity": 5.07, "refractive_index_at_589_nm": 2.88, "refractive_index_at_589_nm_by_polarisation": {"across c": 1.91, "along c": 4.83}, "birefringence_at_long_wavelengths": 1.039, "birefringence_at_589_nm": 2.92, "abbe_number": null, "onset_of_direct_absorption_at_1_per_μm_eV": 1.46, "onset_above_band_gap_eV": 0.03, "onset_of_direct_absorption_at_10_per_μm_eV": 1.97, "direct_absorption_at_589_nm_per_μm": 24, "efficiency_of_an_ideal_solar_cell_0.5_μm_thick_by_direct_absorption_percent": 28.1}, "ground_state": {"method": "r²SCAN+rVV10", "program": "dft", "energy_above_hull_meV_per_atom": 0, "magnetic_order": "none"}, "notes_on_the_results": {"notes": ["The shift to HSE06's gap, of 0.82 eV, is probably set by d or f levels. It would then be false for the other transitions, and this spectrum far from the real one.", "Every transition is moved up by 0.82 eV, which without the coupling would make the least direct gap 1.72 eV, as in HSE06. The coupling narrows r²SCAN's least direct gap by 0.26 eV, to 0.64 eV, which the shift makes 1.46 eV. It narrows r²SCAN's band gap by 0.29 eV, and the same change turns the 1.72 eV in HSE06 into 1.43 eV.", "Some polarisation reaches 1 per μm at 1.46 eV, and at 1.63 eV all of them do, a spread of 0.17 eV. By axis, it is first reached at 1.63 eV across c and 1.46 eV along c.", "Up to 8 eV, the mean ε₂, smoothed by 0.1 eV, has 5 peaks, of which the lowest in energy and the most prominent are 9.6 at 2.2 eV, 1.6 at 3.4 eV, 3.0 at 6.2 eV and 2.7 at 7.9 eV.", "Light of 589 nm lies above the direct gap, so the index there is the real part of a complex one, which we haven't tested and which can change fast with the wavelength. The mean index doesn't rise from 656 nm to 486, where it is 2.98 and 1.84, so it has no Abbe number.", "The mean indices, the absorption, its onsets and the efficiency are from n and k averaged over the three principal polarisations, whose permittivities are the eigenvalues of the complex tensor. The electronic permittivity is the mean of those eigenvalues in the static limit, and so needn't be the mean index squared. At 589 nm the three polarisations have indices of 1.91, 1.91 and 4.83, and coefficients 4πk/λ of 1.1, 1.1 and 70 per μm. Where the polarisations differ much, a real film or powder can be far from their mean, depending on its grains' size and orientation.", "Sunlight (AM1.5G) offers 31.5 mA/cm² above the band gap of 1.43 eV, of which a film 500 nm thick on a mirror, with no reflection at its front, absorbs 27.0. With only the radiative loss of a perfect absorber with that gap, a film's efficiency would be 28.1%. That is as uncertain as the absorption near the edge.", "At photon energies where a polarisation has a negative ε₁ and an ε₂ under 0.05, it reflects light and hardly absorbs it, so its k counts as zero in the absorption, the onsets and the efficiency.", "Without the coupling, by the same functional and shift, absorption would reach 1 per μm at 1.92 eV, which is 0.20 eV above its band gap of 1.72 eV; the spread between polarisations would be 0.28 eV; at 589 nm the absorption would be 21 per μm and the index 3.39; a film's efficiency would be 18.8%.", "The shift exceeds the unshifted direct gap with the coupling, so the strength of the absorption near the edge is uncertain.", "HSE06's own gap with the coupling is 1.19 eV, where this spectrum takes 1.43.", "The remaining notes are on the crystal's structure and ground state.", "At its size, the gap in r²SCAN+rVV10 is typically 20 to 40% too narrow, by our tests, and can be under half the real one."], "on_the_method": {"known_error": "In our test on pyrite, in which so large a shift was set by d levels, this method put the edge of absorption over 1 eV too high."}}, "run_times": {"this_property": ["r²SCAN single point, 2 runs (17 atoms): 8 s (32 k-points) and 18 s (147 k-points) on 4 vCPUs (AMD EPYC).", "r²SCAN single point with band energies (17 atoms, 75 k-points, bands at 35 k-points): 9 s on 16 vCPUs (AMD EPYC).", "r²SCAN single point with band energies (17 atoms, 75 k-points, bands at 11 k-points): 16 s on 4 vCPUs (AMD EPYC).", "HSE06 single point with band energies (17 atoms, 32 k-points, bands at 3 k-points): 23 s on 16 vCPUs (AMD EPYC).", "r²SCAN+SOC single point with band energies (17 atoms, 32 k-points, with a search for the band edges over many further k-points): 37 s on 16 vCPUs (Intel Xeon).", "r²SCAN+SOC single point with independent-particle optics (17 atoms, 75 k-points, 2,025-point k-mesh for the optics, 318 bands): 10 min on 16 vCPUs (AMD EPYC).", "r²SCAN single point with independent-particle optics (17 atoms, 75 k-points, 2,025-point k-mesh for the optics, 159 bands): 48 s on 16 vCPUs (AMD EPYC).", "r²SCAN single point with independent-particle optics (17 atoms, 75 k-points, 159 bands, k·p interpolation between the k-points): 52 s on 4 vCPUs (AMD EPYC).", "Together these used 3.4 vCPU-hours."]}}